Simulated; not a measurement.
{"material": "amorphous SiO₂/largely crystalline HfO₂ with an oxide layer of 75% Th and 25% B", "family": "dipole layers between amorphous silica and largely crystalline hafnia", "design": {"dopant": "B", "codopant": "Th", "share": 75}, "added_cations_1e14_per_cm2": {"B": 1.81, "Th": 5.44}, "method": "Learned potentials made this structure. NEP89 quenched the two films, and PET-MAD relaxed them, and then, with every mass set to 25 u, melted the middle of the stack at 5000 K, held it at 3200 K for 4.5 ps, cooled it to 1400 K in 9 ps and then to 100 K, and relaxed it. r²SCAN at 500 eV (PAW, Γ point, dipole correction) then relaxed it for up to 12 steps, towards 0.12 eV/Å. Atoms tagged 0 stayed where the potentials put them, and those tagged 2 moved as one body. The undoped stacks' and crystalline oxides' values were calculated beforehand in the DFT code, with the same PAW files. A threshold shift is the vacuum step of a blank, which is the same stack with a layer of HfO₂, less this stack's.", "check_against_measurements": "This method missed its check: for six elements, differences between mean shifts were 0.32 V off, where 0.25 was allowed and predicting no change gives 0.44. That supports a large change's direction, and not its size. The other quantities are unchecked. No measured shift was compared for B. No measured shift was compared for Th.", "limits": "There is no silicon channel, gate metal or fixed charge, and the layer was put at the interface by hand. The potentials have no explicit long-range electrostatics. PET-MAD's energies favour large dipoles more than r²SCAN's do, so it probably exaggerates differences between layers. The slab's free faces can set its gap. The melt's height is fixed by an assumed volume for each oxide, which the added thickness mostly repeats.", "note": "This is one small glass. Its step scatters from glass to glass by 0.6 to 1.2 V, depending on the layer, so only the mean of many is a prediction. A state's shares are as the DFT code divides it among the atoms, and another division would give other shares.", "zero_of_the_shifts": "The blank only adds HfO₂ to HfO₂, which should shift nothing, yet its vacuum step lies 0.26 ± 0.05 V from that of the stack with no layer, for an unknown cause. So the zero of these shifts is unsure by about that much, and those from the blank were mostly more negative than the measured ones.", "threshold_shift_of_all_cells_V": {"mean": -0.376, "standard_error": 0.064, "cells": 128, "mean_from_the_stack_with_no_layer": -0.111}, "r2SCAN": {"vacuum_step_hafnia_less_silica_eV": -0.402, "slab_gap_eV": 4.139, "highest_filled_state_shares": {"Si": 0.0, "O": 0.95, "Hf": 0.03, "Th": 0.01, "B": 0.0}, "lowest_empty_state_shares": {"Si": 0.36, "O": 0.6, "Hf": 0.0, "Th": 0.04, "B": 0.0}, "threshold_shift_V": -1.225, "largest_force_left_eV_per_angstrom": 0.048, "dopants": {"B": {"effective_coordination_number": 2.96, "oxygen_bond_angstrom": 1.375, "share_of_its_oxygens_on_Si": 0.17, "share_of_its_oxygens_on_Hf": 0.67}, "Th": {"effective_coordination_number": 5.84, "oxygen_bond_angstrom": 2.36, "share_of_its_oxygens_on_Si": 0.53, "share_of_its_oxygens_on_Hf": 0.43}}, "Si_O_Si_bridges": 40, "oxygens_on_one_Si": 15, "O_O_bonds": 0}, "structure_from_the_learned_potentials": {"cell_angstrom": [10.5, 10.5, 29.0], "elements": "Si Si O O Si O O Si O Si Si Si O O O O Si Si O O O O Si O O O O O Si O Si O O O O O Si O Si O Si O O O O O O O O O Si O Si Si Si Si O Si O O O O O Si Si O O O O O O Si O O O O O O Hf O O O O O Hf O O Hf O Hf O O Hf O O O Hf Hf O Hf Hf O O Hf O O O O Hf Hf O Hf Hf Hf O O O O Hf O O O O O O O Hf O Hf Hf O O Hf O O O O Hf Hf Hf O Hf O O O O Th O O B Th O Th O Th O Th O O B O O O Th O O O", "tags": "10011110111001011101001010100101101010011100011111101000111000010011101011221221211222222111112112122221121222212121111222111111212221212121112211111111111111111111111", "positions_angstrom": [[5.144, 4.468, 15.64], [10.06, 7.42, 6.152], [2.42, 7.739, 7.291], [3.433, 8.328, 9.735], [8.21, 2.269, 11.394], [0.672, 3.738, 9.241], [3.366, 2.834, 12.3], [6.4, 3.985, 6.699], [5.391, 7.438, 12.221], [10.395, 1.728, 13.598], [5.571, 8.965, 11.714], [7.18, 6.887, 5.846], [9.618, 8.591, 7.204], [2.31, 4.959, 10.966], [2.889, 2.609, 8.215], [0.51, 9.15, 9.34], [0.228, 4.754, 13.262], [7.848, 4.34, 9.417], [6.654, 5.325, 5.756], [10.129, 6.741, 18.068], [2.307, 5.9, 5.495], [6.117, 7.909, 5.115], [3.664, 4.135, 11.371], [0.992, 3.598, 6.689], [4.333, 4.023, 9.842], [8.722, 7.001, 5.286], [7.315, 3.275, 12.237], [6.251, 1.048, 8.262], [8.091, 9.01, 7.569], [3.627, 4.703, 15.074], [3.432, 8.661, 8.141], [2.175, 0.171, 10.482], [9.512, 1.751, 12.211], [0.709, 1.144, 8.136], [4.628, 7.932, 15.822], [4.889, 4.062, 7.268], [0.814, 4.948, 10.38], [2.571, 5.163, 7.969], [4.986, 8.916, 5.74], [0.385, 6.51, 9.995], [1.457, 10.443, 9.013], [7.363, 1.075, 10.707], [0.806, 8.001, 5.248], [0.138, 6.085, 6.913], [6.625, 2.439, 6.117], [4.556, 5.101, 12.31], [5.639, 9.656, 10.2], [6.663, 0.961, 16.305], [9.041, 9.683, 13.778], [7.53, 5.581, 10.266], [8.457, 8.711, 12.662], [2.778, 10.134, 8.133], [0.327, 8.063, 10.58], [1.266, 2.675, 8.024], [3.678, 4.028, 8.335], [6.469, 0.862, 6.638], [10.358, 4.623, 11.658], [2.849, 9.261, 10.998], [7.906, 8.013, 16.054], [7.447, 4.266, 7.898], [7.717, 10.283, 6.582], [4.834, 8.659, 7.347], [3.55, 8.438, 5.054], [6.769, 0.126, 9.56], [1.484, 5.181, 6.743], [7.299, 7.582, 7.332], [1.297, 0.904, 13.57], [7.924, 9.596, 9.047], [9.309, 5.037, 13.978], [5.354, 0.035, 5.713], [1.65, 8.293, 11.559], [2.321, 7.546, 5.676], [8.614, 3.082, 9.969], [7.794, 2.599, 18.356], [3.604, 4.389, 23.895], [6.049, 7.883, 23.943], [7.75, 0.854, 20.236], [6.369, 6.131, 22.131], [7.486, 0.883, 22.411], [2.519, 7.9, 20.321], [3.648, 6.128, 21.935], [5.067, 0.748, 20.028], [2.538, 2.712, 18.248], [8.902, 9.631, 21.934], [7.486, 4.382, 22.417], [8.856, 7.883, 23.892], [3.602, 0.884, 23.886], [2.237, 7.88, 22.413], [6.044, 0.879, 23.936], [1.157, 4.272, 18.296], [4.879, 7.659, 19.384], [5.011, 9.852, 17.841], [9.088, 9.639, 19.779], [7.707, 5.874, 18.078], [8.85, 0.885, 23.887], [1.46, 5.764, 13.58], [1.19, 7.938, 18.657], [10.15, 6.131, 23.52], [10.296, 7.997, 20.148], [2.237, 4.382, 22.417], [4.902, 9.629, 23.514], [6.368, 2.633, 22.129], [1.122, 9.632, 22.133], [6.528, 4.192, 18.634], [2.247, 6.101, 18.457], [6.048, 4.378, 23.946], [5.279, 2.813, 15.439], [8.896, 2.636, 21.934], [4.899, 6.13, 23.522], [2.234, 0.883, 22.415], [3.647, 2.639, 21.936], [8.986, 6.273, 19.763], [7.489, 7.881, 22.416], [3.845, 2.618, 19.799], [1.118, 6.13, 22.126], [0.458, 4.746, 16.523], [7.739, 4.429, 20.292], [7.743, 7.882, 20.194], [9.227, 2.594, 19.787], [8.854, 4.389, 23.892], [3.65, 9.629, 21.93], [1.117, 2.632, 22.125], [2.52, 0.936, 20.197], [2.583, 9.609, 18.416], [2.489, 4.295, 20.302], [0.026, 2.475, 18.163], [1.305, 0.927, 18.445], [7.761, 9.758, 18.134], [10.149, 9.63, 23.522], [3.643, 6.06, 19.888], [0.799, 7.879, 23.942], [0.793, 0.883, 23.944], [4.899, 2.632, 23.521], [4.988, 4.528, 19.888], [0.797, 4.379, 23.943], [2.094, 0.675, 16.399], [3.606, 7.882, 23.885], [3.993, 9.547, 19.828], [10.148, 2.632, 23.519], [3.44, 9.606, 16.42], [5.394, 5.085, 17.123], [6.488, 0.899, 18.52], [6.373, 9.63, 22.123], [8.896, 6.133, 21.934], [7.015, 9.424, 12.281], [10.208, 4.489, 19.704], [9.012, 10.052, 15.93], [1.944, 8.095, 16.68], [0.015, 8.059, 15.35], [5.565, 1.436, 15.683], [9.362, 6.135, 15.997], [2.306, 8.538, 14.502], [2.84, 2.201, 14.388], [4.51, 0.631, 15.234], [6.993, 5.483, 12.606], [9.484, 8.463, 11.38], [6.24, 7.763, 17.468], [5.276, 2.556, 18.314], [8.132, 7.235, 13.194], [1.36, 8.21, 15.442], [10.47, 9.713, 18.027], [4.018, 9.497, 12.111], [9.592, 1.461, 14.961], [3.542, 6.704, 13.818], [6.154, 5.316, 14.697], [10.299, 0.82, 20.006], [0.675, 3.236, 13.751]]}, "structure_after_r2SCAN": {"cell_angstrom": [10.5, 10.5, 29.0], "elements": "Si Si O O Si O O Si O Si Si Si O O O O Si Si O O O O Si O O O O O Si O Si O O O O O Si O Si O Si O O O O O O O O O Si O Si Si Si Si O Si O O O O O Si Si O O O O O O Si O O O O O O Hf O O O O O Hf O O Hf O Hf O O Hf O O O Hf Hf O Hf Hf O O Hf O O O O Hf Hf O Hf Hf Hf O O O O Hf O O O O O O O Hf O Hf Hf O O Hf O O O O Hf Hf Hf O Hf O O O O Th O O B Th O Th O Th O Th O O B O O O Th O O O", "tags": "10011110111001011101001010100101101010011100011111101000111000010011101011221221211222222111112112122221121222212121111222111111212221212121112211111111111111111111111", "positions_angstrom": [[4.97, 4.46, 15.437], [10.06, 7.42, 6.152], [2.42, 7.739, 7.291], [3.387, 8.292, 9.722], [8.078, 2.255, 11.31], [0.659, 3.721, 9.209], [3.323, 2.737, 12.145], [6.4, 3.985, 6.699], [5.297, 7.341, 12.012], [10.292, 1.73, 13.441], [5.499, 8.874, 11.565], [7.18, 6.887, 5.846], [9.618, 8.591, 7.204], [2.272, 4.94, 10.965], [2.889, 2.609, 8.215], [0.506, 9.144, 9.3], [0.063, 4.72, 13.118], [7.848, 4.33, 9.409], [6.654, 5.325, 5.756], [10.0, 6.707, 17.722], [2.307, 5.9, 5.495], [6.117, 7.909, 5.115], [3.629, 4.086, 11.33], [0.992, 3.598, 6.689], [4.335, 4.041, 9.823], [8.722, 7.001, 5.286], [7.136, 3.29, 12.057], [6.251, 1.048, 8.262], [8.091, 9.01, 7.569], [3.464, 4.683, 14.859], [3.432, 8.661, 8.141], [2.148, 0.152, 10.476], [9.395, 1.778, 12.086], [0.709, 1.144, 8.136], [4.464, 7.869, 15.457], [4.889, 4.062, 7.268], [0.801, 4.949, 10.311], [2.571, 5.163, 7.969], [4.986, 8.916, 5.74], [0.423, 6.497, 9.869], [1.447, 10.44, 9.001], [7.232, 1.026, 10.715], [0.806, 8.001, 5.248], [0.138, 6.085, 6.913], [6.625, 2.439, 6.117], [4.486, 5.044, 12.294], [5.542, 9.619, 10.081], [6.568, 0.947, 15.991], [8.954, 9.787, 13.506], [7.57, 5.603, 10.223], [8.427, 8.654, 12.529], [2.778, 10.134, 8.133], [0.312, 8.019, 10.496], [1.266, 2.675, 8.024], [3.678, 4.028, 8.335], [6.469, 0.862, 6.638], [10.26, 4.642, 11.509], [2.798, 9.235, 10.978], [7.777, 8.028, 15.795], [7.447, 4.266, 7.898], [7.717, 10.283, 6.582], [4.834, 8.659, 7.347], [3.55, 8.438, 5.054], [6.712, 0.094, 9.536], [1.484, 5.181, 6.743], [7.299, 7.582, 7.332], [1.165, 0.887, 13.356], [7.896, 9.585, 9.044], [9.084, 4.854, 13.762], [5.354, 0.035, 5.713], [1.608, 8.244, 11.512], [2.321, 7.546, 5.676], [8.547, 3.008, 9.884], [7.671, 2.564, 18.007], [3.468, 4.344, 23.527], [5.914, 7.838, 23.574], [7.62, 0.826, 19.894], [6.233, 6.086, 21.762], [7.35, 0.838, 22.042], [2.399, 7.847, 19.959], [3.512, 6.083, 21.566], [4.927, 0.691, 19.678], [2.424, 2.685, 17.863], [8.767, 9.586, 21.566], [7.351, 4.337, 22.048], [8.721, 7.838, 23.523], [3.467, 0.839, 23.518], [2.102, 7.835, 22.044], [5.908, 0.834, 23.567], [1.023, 4.237, 17.935], [4.76, 7.598, 19.038], [4.906, 9.771, 17.494], [8.974, 9.598, 19.438], [7.578, 5.812, 17.69], [8.715, 0.84, 23.519], [1.156, 5.848, 13.52], [1.068, 7.884, 18.317], [10.015, 6.086, 23.151], [10.174, 7.949, 19.811], [2.102, 4.337, 22.048], [4.767, 9.584, 23.146], [6.232, 2.588, 21.76], [0.987, 9.587, 21.764], [6.402, 4.15, 18.31], [2.121, 6.055, 18.103], [5.912, 4.333, 23.578], [5.162, 2.814, 15.218], [8.761, 2.591, 21.566], [4.764, 6.085, 23.154], [2.098, 0.838, 22.047], [3.512, 2.594, 21.568], [8.86, 6.228, 19.4], [7.353, 7.836, 22.048], [3.709, 2.582, 19.438], [0.983, 6.086, 21.757], [0.317, 4.706, 16.183], [7.613, 4.395, 19.934], [7.608, 7.829, 19.81], [9.102, 2.559, 19.433], [8.719, 4.344, 23.524], [3.515, 9.584, 21.562], [0.982, 2.587, 21.757], [2.387, 0.895, 19.83], [2.46, 9.55, 18.055], [2.353, 4.248, 19.93], [-0.091, 2.428, 17.836], [1.181, 0.885, 18.116], [7.648, 9.744, 17.825], [10.014, 9.585, 23.153], [3.528, 5.993, 19.523], [0.664, 7.834, 23.574], [0.658, 0.838, 23.576], [4.764, 2.586, 23.153], [4.872, 4.459, 19.59], [0.662, 4.334, 23.574], [1.988, 0.638, 16.087], [3.471, 7.837, 23.516], [3.867, 9.483, 19.469], [10.013, 2.587, 23.151], [3.316, 9.56, 16.078], [5.131, 5.078, 16.932], [6.36, 0.855, 18.203], [6.238, 9.585, 21.754], [8.761, 6.088, 21.566], [6.961, 9.27, 12.097], [10.073, 4.455, 19.344], [8.876, 10.084, 15.684], [1.814, 7.993, 16.335], [-0.131, 8.186, 15.054], [5.457, 1.428, 15.408], [9.263, 6.184, 15.638], [2.17, 8.692, 14.234], [2.71, 2.158, 14.242], [4.417, 0.609, 14.962], [6.888, 5.487, 12.507], [9.435, 8.348, 11.251], [6.118, 7.697, 17.152], [5.155, 2.512, 17.984], [8.162, 7.209, 13.182], [1.208, 8.291, 15.14], [10.358, 9.673, 17.702], [3.992, 9.444, 12.061], [9.5, 1.534, 14.814], [3.348, 6.717, 13.646], [6.062, 5.316, 14.598], [10.172, 0.782, 19.669], [0.602, 3.229, 13.549]]}, "run_times": ["melt and quench of 2 cells with the learned potential PET-MAD, 64 runs (167 atoms): 2,367 to 5,486 s each on 4 vCPUs (AMD EPYC, Intel Xeon).", "r²SCAN relaxation, 128 runs (167 atoms): 151 to 1,305 s each on 16 vCPUs (AMD EPYC, Intel Xeon).", "HSE06 single point, 4 runs (167 atoms): 779 to 1,494 s each on 16 vCPUs (AMD EPYC, Intel Xeon)."]}